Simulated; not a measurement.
{"formula": "PrP3O9", "space_group": "C222_1", "property": "Bader charges", "method": {"name": "r²SCAN, with Bader's analysis of the density", "program": "our DFT code", "known_error": "In our tests on ten compounds of lanthanides with 4f in the core, our DFT code's charge on the lanthanide was 0.03 to 0.08 e higher than VASP's, and no other element's differed by more."}, "notes": ["Sites are numbered by element in the order of the structure's list, and are given only where an element's atoms differ by 0.05 e or more.", "A Bader charge is not an oxidation state: in a salt it's usually smaller, and in an alloy it also counts how the atoms share the space.", "Our own script averages the atoms' charges, and gives any maximum of the density on a bond between two like atoms of a non-metal or metalloid to those atoms.", "The remaining notes are on the crystal's structure and ground state.", "Pr is calculated as trivalent, with its 4f electrons held in the core, so their moment and levels are left out. Its PAW file is pslibrary's, regenerated with an added f projector that was set by agreement with VASP.", "Pr's filled 4f level can really lie above the anions' bands, and narrow the gap greatly.", "The gap in r²SCAN is usually too narrow, unless a real 4f level lies inside it."], "caution": "The crystal's structure or ground state is in some doubt; see the notes after the results.", "values": {"mean_charges_e": {"Pr": 2.43, "P": 3.89, "O": -1.57}, "charges_of_unlike_sites_e": {"O1": -1.62, "O2": -1.55, "O3": -1.61, "O4": -1.54, "O5": -1.55}, "mean_basin_volumes_Å3": {"Pr": 16.9, "P": 2.9, "O": 16.5}}, "structure": {"cell": {"a": 8.601, "b": 11.269, "c": 7.361}, "sites": [["Pr", "4a", 0.1241, 0, 0], ["P", "4a", 0.7482, 0, 0], ["P", "8c", 0.009, 0.3259, 0.5475], ["O", "4b", 0, 0.6233, 0.25], ["O", "8c", 0.0213, 0.1968, 0.9583], ["O", "8c", 0.1387, 0.3914, 0.0421], ["O", "8c", 0.1527, 0.3731, 0.4631], ["O", "8c", 0.1539, 0.0196, 0.3333]], "relaxed_in": "r²SCAN", "starting_structure": "a measured one from the Crystallography Open Database"}, "ground_state": {"method": "r²SCAN", "program": "our DFT code", "energy_above_hull_meV_per_atom": 0, "magnetic_order_without_4f_moments": "none"}, "notes_on_the_results": {"notes": ["The basins leave out 2% of the cell, where the density is under 0.001 electrons per bohr³.", "The remaining notes are on the crystal's structure and ground state.", "Learned potentials relaxed some other structures of this formula and put them higher, and DFT didn't calculate them, so one may still be lower."]}, "run_times": {"this_property": ["Our DFT code, r²SCAN single point with Bader charges (26 atoms, 128 k-points): 29 s on 16 vCPUs (AMD EPYC)."]}}